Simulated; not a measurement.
{"title": "Selective deposition: HfCl₄ [hafnium tetrachloride] on a layer of the inhibitor SiMe(NMe₂)₃ [tris(dimethylamino)(methyl)silane] on amorphous SiO₂ with 4.1 OH per nm²", "layer": {"each_molecule_binds_by": "SiMe(NMe₂)₃ + H* → SiC₅H₁₅N₂* + C₂H₇N", "molecules_in_the_full_cell": 2, "molecules_per_nm2": 1.4, "note": "The layer is taken as given here, whether or not it would form and last at a process's temperature."}, "notation": "A star marks what is bound to the surface, and an inhibitor's group is written as its formula in square brackets.", "series": [{"series": "Selective deposition: HfCl₄ [hafnium tetrachloride] on a layer of SiMe(NMe₂)₃ [tris(dimethylamino)(methyl)silane] on each surface", "what_changes": "the surface"}, {"series": "Selective deposition: each precursor on a layer of SiMe(NMe₂)₃ [tris(dimethylamino)(methyl)silane] on amorphous SiO₂ with 4.1 OH per nm²", "what_changes": "the precursor"}, {"series": "Selective deposition: HfCl₄ [hafnium tetrachloride] on a layer of each inhibitor on amorphous SiO₂ with 4.1 OH per nm²", "what_changes": "the inhibitor"}], "method": {"slab": "The slab was cut from a glass that the learned potential PET-MAD-S 1.6 quenched from the melt, and that r²SCAN+rVV10 relaxed to zero stress. Its lower part is held, and the cut bonds there are capped with H or OH. That potential chose which silanols to condense, and annealed the top, and r²SCAN+rVV10 then chose among several forms. Learned potentials proposed the layer's packing. For this record DFT relaxed all but the 34 held atoms of the slab's 145 (Si₃₁C₁₀H₄₀N₄O₆₀), in a periodic cell of 12.05 by 12.04 Å at 91° (1.45 nm²) that is 27.5 Å high. Those atoms and that height are the full layer's.", "dft": "Plane-wave PAW DFT, with a cutoff of 540 eV (around which the plane waves fade out), the Γ point alone, Gaussian smearing of 0.01 eV and a dipole correction. Each gas is one molecule in a box, at the same cutoff. Structures were converged on r²SCAN+rVV10's own forces, to 0.05 eV/Å, or at worst 0.1, unless a doubt says otherwise, by our optimiser, in which a learned potential only chooses the next point. Each energy is then a single point with a search for lower electronic states, magnetic ones included. The values in HSE06-D3(BJ), optB88-vdW, rev-vdW-DF2 and ωB97M-V are such single points on r²SCAN+rVV10's structures, and not those methods' own minima or saddles.", "search": "The structures were proposed by the potential PET-MAD (PET-MAD-S 1.6, learned from r²SCAN without spin), with D3(BJ) added. For binding, the whole precursor was dropped on the layer from up to 32 starts, and the lowest were briefly annealed with the layer. A reaction's own start counts as bound too, unless the potential's way in to it has a hump that would hinder it. A lower start behind such a hump is noted, or listed as a reaction if it binds by over 1.8 eV. Each search's energies count from the lowest, in DFT, of a few forms of the layer alone, among them any lower one that it had itself made. These reactions were searched, unless a note says otherwise: the sort that is fastest on the clean face and up to two others, at the roomiest places that the layer leaves, and the likeliest of a few sorts of attack on the inhibitor. For each, the precursor was lowered into the layer from up to 32 starts, held with its bonds half made, and annealed. The lowest structures were climbed to saddles, or scanned along those bonds. Where the top was low, the precursor was also drawn back out by stages, to look for a higher point on its way in. DFT then converged the best path's top and its products, but didn't follow the path between them. A saddle has a negative curvature in DFT along the reacting bonds, and may have soft unstable motions besides. Where none was reached, the top is a structure that springs held, without the springs' energy, which can lie above or below the true saddle. Where the way in has a top too, the values are for the one whose free energy at 500 K is estimated to be higher, and each rate takes whichever is higher by its own method and temperature. A second learned potential also annealed some of the best structures, and its structure is used where DFT found that clearly lower. A lower pose or path, or another reaction altogether, may exist.", "states": "All of these are r²SCAN+rVV10's, unless a key names another method. An atom's number is its place in the cell, and a bonded neighbour is any atom within about 1.3 times the sum of the covalent radii, which at a saddle can be a mere contact. Energies count from the surface before the step, with any arriving gas far away. A slab's gap and edges are those of the whole thin slab at its k-points, surface states and underside included, so they aren't the material's own. The dipole is the whole cell's, and is positive where its positive end is on top. The room above a site is the mean distance to the inhibitors' nearest heavy atom from points 1.5, 3 and 4.5 Å above it, each counted up to 6 Å. Positions are those of the precursor and the atoms that hold it, with the vacuum along +z.", "rates": "Rates are by transition-state theory, from each named method's energies on r²SCAN+rVV10's structures, with a value for each temperature. The spread is the range of the methods' logarithms. rev-vdW-DF2 and optB88-vdW are close kin, so their agreement shows little. Gases are ideal, with their translation, rigid rotation, symmetry number and spin. Calculated vibrations are r²SCAN+rVV10's harmonic ones, of the whole molecule and of the surface's light atoms that it engages. A small imaginary one counts as real, and any under 50 cm⁻¹ is raised to that. Vibrations from the clean face are r²SCAN+rVV10's harmonic ones for the same sort of state without the inhibitor, so they leave out any entropy that crowding takes. Estimated vibrations come from a rule of ours, which turns a gas's rigid motions into soft vibrations and is fitted to calculated ones, so their prefactors are only typical ones. On 919 calculated states, most of them outside that fit, it misses the free energy's thermal part by 12% on average (about 13-fold in a rate at 280 °C), and by far more with bulky ligands, so it's shifted to match a like calculated state where there is one. Every site is taken to cover 0.2 nm², to match the calculated one, to ignore its neighbours and to trap each molecule that strikes it while it's empty. Desorption follows from that by detailed balance. “At once” marks a constant over kT/h, about 10¹³ s⁻¹, where this theory fails and no spread is given. A reaction's rate is how fast an unreacted site is converted for good, if that were its only reaction. A product can fall back until its by-product leaves, or until a further step uses it up, which is assumed to take a second. Only the time that a site spends unreacted is counted, so a rate can exceed that step's. The rate includes the wait for a molecule, so it can't exceed the collisions, and methods that all reach that limit may still differ on the barrier. Tunnelling, other conformers and a weakly bound molecule's free gliding are left out, so the spread isn't the whole error. These are single steps on an ideal face, and not rates of growth."}, "known_errors": ["This method's transition states missed our check against measurements: r²SCAN+rVV10 put 18 of 19, mostly of small molecules on silicon and metals, lower against the gas than experiments do, and was off by 0.38 eV on average (76% of their mean size, or 3.7 decades in a rate at 250 °C), and rev-vdW-DF2 by 0.30 eV (59%). A second check judged r²SCAN+rVV10's mean errors by pass marks that we fixed beforehand. Its measurements are mostly of small molecules, and its desorptions mostly of weakly bound ones, near 200 K. The 55 free-energy barriers to desorption from metals were 22% off, mostly too high, which passes, but is no better than guessing one value for all (rev-vdW-DF2 was 30% off, mostly too low, and misses). Without Au and Ag r²SCAN+rVV10's error is 32%, which would miss. The 31 on bare oxides and graphite were 18% off, which passes (rev-vdW-DF2 was 29% off, and misses). The 20 prefactors of desorption were 1.5 decades off, mostly too high, which only just passes, but is no better than guessing one value for all. The 16 free-energy barriers to a first reaction on metals were 26% off, mostly too low, which misses (rev-vdW-DF2 was 26% off, mostly too low, and misses). The 14 free-energy barriers to a layer's decomposition on metals were 51% off, mostly too high, which misses, and is no better than guessing one value for all (rev-vdW-DF2 was 50% off, and misses). The worst was four times too high, in a perfect layer that left its fragments no free site, and 3 more layers gave no value. The 10 chances that a precursor reacts at a collision were 4.2 decades off, too high in 8, which misses, and is no better than guessing one value for all (rev-vdW-DF2 was 4.0 decades off, too high in 8, and misses). About half of those references are our estimates from the dose that saturates a face, whereas the calculation is for its best site. The 12 chances that H₂ or CH₄ reacts at a collision with a metal were 1.6 decades off, too high in 12, which passes (rev-vdW-DF2 was 1.0 decades off, too high in 10, and passes). The 43 full layers' densities were 27% off, which misses. On metals the outcome was right for 42 of 43 molecules that react on heating, and 18 of 27 that leave whole, which misses. Another 5 of its slowest cases hadn't ended. No rate was checked for a precursor of Mo, Ru or Hf, on a native oxide, or for any precursor on a layer.", "The layer is one packing in a small periodic cell, on an ideal slab, and a missing molecule repeats in every cell. A real layer has a range of gaps, and boundaries and dirt, and can spread aside to make room. A co-reactant can also change it, as by hydrolysing a silane's remaining ligands. So these numbers don't say whether a real film grows. No barrier in a layer has been checked against a measurement.", "Forty cases on layers were searched again, from another seed and with twice the effort. In r²SCAN+rVV10, 76 bound states moved by 0.06 eV on average (5% of the binding), and three were lower by 0.2 to 0.9 eV. 126 reactions' tops moved by 0.15 eV (13% of their mean distance from the gas's level): 12 were lower by 0.2 to 1.3 eV, and 14 higher by 0.2 to 1.0. So the fastest rate at 250 °C moved over a hundredfold on 17 of 75 faces. Both searches share their potentials and their rules for sites, and can miss the same path.", "Outside the rates, energies are electronic ones, extrapolated to no smearing, with no zero-point, thermal or entropy terms and no spin–orbit coupling. They hold for this slab and coverage, and the slab's size wasn't varied for this case.", "These are calculated steps on ideal slabs, and no forecast of whether or where a film grows, even where the methods agree. A rule that we built on such steps called 22 of 50 published cases of selective deposition rightly (44%), where always saying “no selectivity” gets 25.", "The SiO₂ slab isn't in its lowest form. The values here count from the slab as it was prepared, unless they say otherwise."], "doubts": ["This is one patch of 1.5 nm² of one glass, whose sites differ from each other and from other patches'. It has strained small rings, and hollows about 5 Å deep."], "on_the_full_layer": {"the_layer_alone": {"room_above_the_roomiest_site_Å": 4.0, "gap_eV": {"r²SCAN+rVV10": 3.68, "HSE06-D3(BJ)": 4.6}, "band_edges_from_the_vacuum_eV": {"r²SCAN+rVV10": {"highest_filled": -4.87, "lowest_empty": -1.2}, "HSE06-D3(BJ)": {"highest_filled": -5.55, "lowest_empty": -0.95}}, "dipole_e_Å": 0.08}, "binding": {"value": {"quantity": "adsorption energy of the whole precursor, which is negative where it binds", "eV": {"r²SCAN+rVV10": -0.85, "HSE06-D3(BJ)": -0.88, "optB88-vdW": -0.9, "rev-vdW-DF2": -0.62, "ωB97M-V": -0.95}, "agreement": "The slab's 5 methods with dispersion agree on the sign, and span 0.33 eV, or 39% of r²SCAN+rVV10's value."}, "held_by": "bonding of its Hf to the face's O", "shortest_distances_Å": {"its Hf to the face's O": 2.35}, "height_of_its_Hf_above_the_undisturbed_layer's_highest_heavy_atom_Å": -1.6, "bader_charge_of_the_bound_molecule_e": -0.02}, "reactions": [{"sort": "exchange of its Cl with the face's O–H", "equation": "O–H* + HfCl₄ → O–HfCl₃* + HCl", "outcome": "DFT converged a saddle, which in the learned potential leads from the whole precursor to the products. On the way in between the inhibitors, the potential found no hump that lay above both its own top of the reaction and a level 1.1 eV under the gas.", "values": [{"quantity": "energy of the saddle, from the layer and the gas apart", "eV": {"r²SCAN+rVV10": -0.1, "HSE06-D3(BJ)": -0.15, "optB88-vdW": -0.2, "rev-vdW-DF2": 0.12, "ωB97M-V": -0.24}, "agreement": "The slab's 5 methods with dispersion disagree on the sign, and span 0.36 eV, or 360% of r²SCAN+rVV10's value."}, {"quantity": "barrier, from the bound precursor to the saddle", "eV": {"r²SCAN+rVV10": 0.75, "HSE06-D3(BJ)": 0.73, "optB88-vdW": 0.7, "rev-vdW-DF2": 0.74, "ωB97M-V": 0.71}, "agreement": "The slab's 5 methods with dispersion span 0.05 eV, or 7% of r²SCAN+rVV10's value."}, {"quantity": "that top less the same reaction's on the clean face, each from its own reactants apart, in its own cell and at its own best site, which needn't be the same one", "eV": {"r²SCAN+rVV10": 0.63, "HSE06-D3(BJ)": 0.58, "optB88-vdW": 0.5, "rev-vdW-DF2": 0.59, "ωB97M-V": 0.48}, "agreement": "The slab's 5 methods with dispersion agree on the sign, and span 0.15 eV, or 24% of r²SCAN+rVV10's value."}, {"quantity": "reaction energy with all the products on the surface, from the layer and the gas apart", "eV": {"r²SCAN+rVV10": -0.12, "HSE06-D3(BJ)": -0.17, "optB88-vdW": -0.22, "rev-vdW-DF2": 0.09, "ωB97M-V": -0.23}, "agreement": "The slab's 5 methods with dispersion disagree on the sign, and span 0.32 eV, or 267% of r²SCAN+rVV10's value."}, {"quantity": "reaction energy with its last product in the gas, from the layer and the gas apart", "eV": {"r²SCAN+rVV10": 0.2, "HSE06-D3(BJ)": 0.07, "optB88-vdW": 0.09, "rev-vdW-DF2": 0.33, "ωB97M-V": 0.08}, "agreement": "The slab's 5 methods with dispersion agree on the sign, and span 0.26 eV, or 130% of r²SCAN+rVV10's value."}], "states": [{"state": "the reaction's top", "energy_eV": -0.1, "lengths_Å": {"H94–Cl148": 1.3, "Hf146–O90": 2.02, "O93–H94": 2.27, "H91–O93": 0.96, "Hf146–Cl148": 2.79, "O90–H91": 2.26}, "height_of_its_Hf_above_the_undisturbed_layer's_highest_heavy_atom_Å": -1.8, "bonded_neighbours_Å": {"O90": "Si69 1.62, Hf146 2.02", "H91": "O93 0.96", "O93": "H91 0.96, Si72 1.63", "H94": "Cl148 1.30", "Hf146": "O90 2.02, Cl150 2.31, Cl149 2.32, Cl147 2.39, Cl148 2.79", "Cl148": "H94 1.30, Hf146 2.79"}, "bader_charges_e": {"O90": -1.51, "H91": 0.63, "O93": -1.47, "H94": 0.38, "Hf146": 2.5, "Cl148": -0.34}, "gap_eV": {"r²SCAN+rVV10": 2.84, "HSE06-D3(BJ)": 3.87}, "dipole_e_Å": -0.39}, {"state": "the products on the surface", "energy_eV": -0.12, "lengths_Å": {"H94–Cl148": 1.31, "Hf146–O90": 2.01, "O93–H94": 2.77, "H91–O93": 0.96, "Hf146–Cl148": 2.78, "O90–H91": 2.2}, "height_of_its_Hf_above_the_undisturbed_layer's_highest_heavy_atom_Å": -1.9, "bonded_neighbours_Å": {"O90": "Si69 1.62, Hf146 2.01", "H91": "O93 0.96", "O93": "H91 0.96, Si72 1.62", "H94": "Cl148 1.31", "Hf146": "O90 2.01, Cl150 2.31, Cl149 2.33, Cl147 2.39, Cl148 2.78", "Cl148": "H94 1.31, Hf146 2.78"}, "bader_charges_e": {"O90": -1.51, "H91": 0.64, "O93": -1.47, "H94": 0.39, "Hf146": 2.5, "Cl148": -0.37}, "gap_eV": {"r²SCAN+rVV10": 2.87, "HSE06-D3(BJ)": 3.91}, "dipole_e_Å": -0.41}, {"state": "the surface without what leaves", "energy_eV": 0.2, "lengths_Å": {"Hf146–O90": 1.95, "H91–O93": 0.96, "O90–H91": 2.2}, "height_of_its_Hf_above_the_undisturbed_layer's_highest_heavy_atom_Å": -2.1, "bonded_neighbours_Å": {"O90": "Si69 1.63, Hf146 1.95", "H91": "O93 0.96", "O93": "H91 0.96, Si72 1.63", "Hf146": "O90 1.95, Cl150 2.31, Cl149 2.34, Cl147 2.36"}, "bader_charges_e": {"O90": -1.48, "H91": 0.63, "O93": -1.47, "Hf146": 2.49}, "gap_eV": {"r²SCAN+rVV10": 2.95, "HSE06-D3(BJ)": 3.98}, "dipole_e_Å": -0.23}], "positions_Å": {"the reaction's top": "Si69 5.91 11.42 14.56; Si72 8.38 6.50 14.65; O90 6.98 10.61 15.47; H91 7.58 8.66 14.50; O93 8.35 8.13 14.73; H94 9.69 9.82 15.44; Hf146 7.22 10.60 17.47; Cl147 8.10 9.49 19.40; Cl148 9.81 9.86 16.74; Cl149 5.04 10.92 18.21; Cl150 7.99 12.73 17.95"}}, {"sort": "an attack across the Si–O bond that anchors the inhibitor", "equation": "O–[C₅H₁₅N₂Si]* + HfCl₄ → O–HfCl₃* + [C₅H₁₅N₂Si]Cl"}], "rates": {"celsius": [150, 250, 350], "gas_pressure_Pa": 10, "log10_collisions_with_a_site_per_second": [4.2, 4.1, 4.1], "the_whole_molecule": {"vibrations": "estimated", "entropy_of_adsorption_J_per_mol_K_at_250_C_and_1_bar": -179, "desorption": {"log10_prefactor_per_second_at_250_C": 17.2, "arrhenius_activation_energy_eV_at_250_C": {"r²SCAN+rVV10": 0.81, "rev-vdW-DF2": 0.57, "optB88-vdW": 0.86, "HSE06-D3(BJ)": 0.84, "ωB97M-V": 0.9}, "log10_rate_constant_per_second": {"r²SCAN+rVV10": [7.6, 9.4, 10.7], "rev-vdW-DF2": [10.4, 11.7, 12.6], "optB88-vdW": [7.0, 9.0, 10.3], "HSE06-D3(BJ)": [7.2, 9.2, 10.4], "ωB97M-V": [6.5, 8.5, 9.9], "spread": [3.9, 3.2, 2.7]}}, "log10_share_of_sites_taken_if_it_did_not_react": {"r²SCAN+rVV10": [-3.4, -5.3, -6.6], "rev-vdW-DF2": [-6.2, -7.6, -8.5], "optB88-vdW": [-2.9, -4.9, -6.2], "HSE06-D3(BJ)": [-3.1, -5.1, -6.4], "ωB97M-V": [-2.3, -4.4, -5.8], "spread": [3.9, 3.2, 2.7]}}, "reactions": [{"equation": "O–H* + HfCl₄ → O–HfCl₃* + HCl", "vibrations": "calculated and from the clean face and estimated", "over_its_transition_state_from_the_bound_molecule": {"log10_prefactor_per_second_at_250_C": 13.1, "arrhenius_activation_energy_eV_at_250_C": {"r²SCAN+rVV10": 0.75, "rev-vdW-DF2": 0.73, "optB88-vdW": 0.7, "HSE06-D3(BJ)": 0.72, "ωB97M-V": 0.7}, "log10_rate_constant_per_second": {"r²SCAN+rVV10": [4.2, 5.9, 7.1], "rev-vdW-DF2": [4.4, 6.1, 7.2], "optB88-vdW": [4.8, 6.4, 7.5], "HSE06-D3(BJ)": [4.6, 6.2, 7.3], "ωB97M-V": [4.7, 6.3, 7.4], "spread": [0.6, 0.5, 0.4]}}, "log10_reverse_rate_constant_per_second": {"r²SCAN+rVV10": ["at once", "at once", "at once"], "rev-vdW-DF2": ["at once", "at once", 13.1], "optB88-vdW": ["at once", "at once", 13.1], "HSE06-D3(BJ)": ["at once", "at once", "at once"], "ωB97M-V": ["at once", "at once", "at once"]}, "desorption_of_its_by_product": {"log10_rate_constant_per_second": {"r²SCAN+rVV10": [12.7, "at once", "at once"], "rev-vdW-DF2": ["at once", "at once", "at once"], "optB88-vdW": [12.8, "at once", "at once"], "HSE06-D3(BJ)": ["at once", "at once", "at once"], "ωB97M-V": [12.9, "at once", "at once"]}}, "log10_chance_that_a_colliding_molecule_reacts_before_it_leaves": {"r²SCAN+rVV10": [-3.9, -3.8, -3.7], "rev-vdW-DF2": [-6.0, -5.6, -5.4], "optB88-vdW": [-2.6, -2.8, -2.9], "HSE06-D3(BJ)": [-2.9, -3.1, -3.2], "ωB97M-V": [-2.5, -2.7, -2.8], "spread": [3.5, 2.9, 2.6]}, "log10_rate_per_site_per_second_if_it_were_the_only_reaction": {"r²SCAN+rVV10": [0.3, 0.3, 0.3], "rev-vdW-DF2": [-1.9, -1.5, -1.3], "optB88-vdW": [1.5, 1.3, 1.2], "HSE06-D3(BJ)": [1.2, 1.0, 0.8], "ωB97M-V": [1.7, 1.4, 1.2], "spread": [3.6, 2.9, 2.5]}}, {"equation": "O–[C₅H₁₅N₂Si]* + HfCl₄ → O–HfCl₃* + [C₅H₁₅N₂Si]Cl, where the inhibitor's group is in square brackets", "vibrations": "estimated", "over_its_transition_state_from_the_bound_molecule": {"log10_prefactor_per_second_at_250_C": 13.1, "log10_rate_constant_per_second": {"r²SCAN+rVV10": [-5.2, -1.7, 0.7], "rev-vdW-DF2": [-5.1, -1.7, 0.7], "optB88-vdW": [-5.7, -2.1, 0.3], "HSE06-D3(BJ)": [-6.1, -2.4, 0.1], "ωB97M-V": [-3.6, -0.4, 1.8], "spread": [2.5, 2.0, 1.7]}}, "log10_rate_per_site_per_second_if_it_were_the_only_reaction": {"r²SCAN+rVV10": [-8.6, -7.0, -5.9], "rev-vdW-DF2": [-11.3, -9.2, -7.8], "optB88-vdW": [-8.6, -7.0, -5.9], "HSE06-D3(BJ)": [-9.2, -7.5, -6.3], "ωB97M-V": [-5.9, -4.8, -4.1], "spread": [5.4, 4.4, 3.7]}}]}}, "on_the_layer_with_one_molecule_missing": {"the_layer_alone": {"room_above_the_roomiest_site_Å": 6.0, "gap_eV": {"r²SCAN+rVV10": 3.97, "HSE06-D3(BJ)": 4.86}, "band_edges_from_the_vacuum_eV": {"r²SCAN+rVV10": {"highest_filled": -5.26, "lowest_empty": -1.29}, "HSE06-D3(BJ)": {"highest_filled": -5.94, "lowest_empty": -1.09}}, "dipole_e_Å": 0.03}, "binding": {"value": {"quantity": "adsorption energy of the whole precursor, which is negative where it binds", "eV": {"r²SCAN+rVV10": -1.48, "HSE06-D3(BJ)": -1.54, "optB88-vdW": -1.46, "rev-vdW-DF2": -1.19, "ωB97M-V": -1.58}, "agreement": "The slab's 5 methods with dispersion agree on the sign, and span 0.39 eV, or 26% of r²SCAN+rVV10's value."}, "held_by": "bonding of its Hf to the face's O and hydrogen bonding of its Cl to the face's H", "shortest_distances_Å": {"its Cl to the face's H": 2.32, "its Hf to the face's O": 2.33}, "height_of_its_Hf_above_the_undisturbed_layer's_highest_heavy_atom_Å": -1.6, "bader_charge_of_the_bound_molecule_e": -0.05}, "reactions": [{"sort": "exchange of its Cl with the face's O–H", "equation": "O–H* + HfCl₄ → O–HfCl₃* + HCl", "outcome": "DFT converged a saddle, which in the learned potential leads from the whole precursor to the products. On the way in between the inhibitors, the potential found no hump that lay above both its own top of the reaction and a level 1.1 eV under the gas.", "values": [{"quantity": "energy of the saddle, from the layer and the gas apart", "eV": {"r²SCAN+rVV10": -0.88, "HSE06-D3(BJ)": -0.9, "optB88-vdW": -0.86, "rev-vdW-DF2": -0.6, "ωB97M-V": -0.85}, "agreement": "The slab's 5 methods with dispersion agree on the sign, and span 0.30 eV, or 34% of r²SCAN+rVV10's value."}, {"quantity": "barrier, from the bound precursor to the saddle", "eV": {"r²SCAN+rVV10": 0.6, "HSE06-D3(BJ)": 0.64, "optB88-vdW": 0.6, "rev-vdW-DF2": 0.59, "ωB97M-V": 0.74}, "agreement": "The slab's 5 methods with dispersion span 0.15 eV, or 25% of r²SCAN+rVV10's value."}, {"quantity": "that top less the same reaction's on the clean face, each from its own reactants apart, in its own cell and at its own best site, which needn't be the same one", "eV": {"r²SCAN+rVV10": -0.15, "HSE06-D3(BJ)": -0.16, "optB88-vdW": -0.17, "rev-vdW-DF2": -0.13, "ωB97M-V": -0.13}, "agreement": "The slab's 5 methods with dispersion agree on the sign, and span 0.04 eV, or 27% of r²SCAN+rVV10's value."}, {"quantity": "reaction energy with all the products on the surface, from the layer and the gas apart", "eV": {"r²SCAN+rVV10": -1.19, "HSE06-D3(BJ)": -1.24, "optB88-vdW": -1.24, "rev-vdW-DF2": -0.94, "ωB97M-V": -1.28}, "agreement": "The slab's 5 methods with dispersion agree on the sign, and span 0.34 eV, or 29% of r²SCAN+rVV10's value."}, {"quantity": "reaction energy with its last product in the gas, from the layer and the gas apart", "eV": {"r²SCAN+rVV10": -0.68, "HSE06-D3(BJ)": -0.79, "optB88-vdW": -0.72, "rev-vdW-DF2": -0.53, "ωB97M-V": -0.78}, "agreement": "The slab's 5 methods with dispersion agree on the sign, and span 0.26 eV, or 38% of r²SCAN+rVV10's value."}], "states": [{"state": "the reaction's top", "energy_eV": -0.88, "lengths_Å": {"H94–Cl126": 1.44, "Hf124–O93": 2.09, "O93–H94": 1.39, "Hf124–Cl126": 2.79}, "height_of_its_Hf_above_the_undisturbed_layer's_highest_heavy_atom_Å": -1.8, "bonded_neighbours_Å": {"O93": "Si72 1.63, Hf124 2.09", "H94": "Cl126 1.44", "Hf124": "O93 2.09, O90 2.26, Cl125 2.32, Cl128 2.34, Cl127 2.37, Cl126 2.79", "Cl126": "H94 1.44, Hf124 2.79"}, "bader_charges_e": {"O93": -1.49, "H94": 0.47, "Hf124": 2.55, "Cl126": -0.52}, "gap_eV": {"r²SCAN+rVV10": 2.93, "HSE06-D3(BJ)": 3.99}, "dipole_e_Å": -0.53}, {"state": "the products on the surface", "energy_eV": -1.19, "lengths_Å": {"H94–Cl126": 1.31, "Hf124–O93": 1.99, "O93–H94": 2.8, "Hf124–Cl126": 2.96}, "height_of_its_Hf_above_the_undisturbed_layer's_highest_heavy_atom_Å": -1.9, "bonded_neighbours_Å": {"O93": "Si72 1.60, Hf124 1.99", "H94": "Cl126 1.31", "Hf124": "O93 1.99, O90 2.24, Cl125 2.31, Cl128 2.38, Cl127 2.39, Cl126 2.96", "Cl126": "H94 1.31, Hf124 2.96"}, "bader_charges_e": {"O93": -1.52, "H94": 0.37, "Hf124": 2.56, "Cl126": -0.37}, "gap_eV": {"r²SCAN+rVV10": 3.15, "HSE06-D3(BJ)": 4.22}, "dipole_e_Å": -0.57}, {"state": "the surface without what leaves", "energy_eV": -0.68, "lengths_Å": {"Hf124–O93": 1.97}, "height_of_its_Hf_above_the_undisturbed_layer's_highest_heavy_atom_Å": -1.9, "bonded_neighbours_Å": {"O93": "Si72 1.61, Hf124 1.97", "Hf124": "O93 1.97, O90 2.22, Cl125 2.30, Cl128 2.37, Cl127 2.37"}, "bader_charges_e": {"O93": -1.51, "Hf124": 2.54}, "gap_eV": {"r²SCAN+rVV10": 3.25, "HSE06-D3(BJ)": 4.31}, "dipole_e_Å": -0.51}], "positions_Å": {"the reaction's top": "Si72 8.31 6.38 14.73; O90 7.07 10.41 14.80; O93 7.78 7.90 15.03; H94 6.40 7.77 15.12; Hf124 7.52 9.19 16.65; Cl125 9.68 10.01 16.81; Cl126 5.17 7.93 15.83; Cl127 7.70 7.43 18.23; Cl128 6.22 10.78 17.77"}}, {"sort": "an attack across the Si–O bond that anchors the inhibitor", "equation": "O–[C₅H₁₅N₂Si]* + HfCl₄ → O–HfCl₃* + [C₅H₁₅N₂Si]Cl", "outcome": "DFT converged a saddle, which in the learned potential leads from the whole precursor to the products. On the way in between the inhibitors, the potential found no hump that lay above both its own top of the reaction and a level 1.1 eV under the gas.", "values": [{"quantity": "energy of the saddle, from the layer and the gas apart", "eV": {"r²SCAN+rVV10": 0.39, "HSE06-D3(BJ)": 0.37, "optB88-vdW": 0.37, "rev-vdW-DF2": 0.55, "ωB97M-V": 0.22}, "agreement": "The slab's 5 methods with dispersion agree on the sign, and span 0.33 eV, or 85% of r²SCAN+rVV10's value."}, {"quantity": "barrier, from the bound precursor to the saddle", "eV": {"r²SCAN+rVV10": 1.87, "HSE06-D3(BJ)": 1.91, "optB88-vdW": 1.83, "rev-vdW-DF2": 1.74, "ωB97M-V": 1.81}, "agreement": "The slab's 5 methods with dispersion span 0.17 eV, or 9% of r²SCAN+rVV10's value."}, {"quantity": "reaction energy with all the products on the surface, from the layer and the gas apart", "eV": {"r²SCAN+rVV10": -0.49, "HSE06-D3(BJ)": -0.58, "optB88-vdW": -0.53, "rev-vdW-DF2": -0.33, "ωB97M-V": -0.67}, "agreement": "The slab's 5 methods with dispersion agree on the sign, and span 0.34 eV, or 69% of r²SCAN+rVV10's value."}, {"quantity": "reaction energy with its last product in the gas, from the layer and the gas apart", "eV": {"r²SCAN+rVV10": 0.58, "HSE06-D3(BJ)": 0.45, "optB88-vdW": 0.61, "rev-vdW-DF2": 0.53, "ωB97M-V": 0.53}, "agreement": "The slab's 5 methods with dispersion agree on the sign, and span 0.16 eV, or 28% of r²SCAN+rVV10's value."}], "states": [{"state": "the reaction's top", "energy_eV": 0.39, "lengths_Å": {"Si101–Cl125": 2.32, "Hf124–O92": 2.19, "Si101–O92": 1.95, "Hf124–Cl125": 2.61}, "height_of_its_Hf_above_the_undisturbed_layer's_highest_heavy_atom_Å": -0.6, "bonded_neighbours_Å": {"O92": "Si71 1.65, Si101 1.95, Hf124 2.19", "Si101": "N107 1.78, N116 1.81, C102 1.86, O92 1.95, Cl125 2.32", "Hf124": "O92 2.19, Cl128 2.32, Cl126 2.35, Cl127 2.38, Cl125 2.61, N116 2.37", "Cl125": "Si101 2.32, Hf124 2.61"}, "bader_charges_e": {"O92": -1.61, "Si101": 3.06, "Hf124": 2.5, "Cl125": -0.71}, "gap_eV": {"r²SCAN+rVV10": 3.84, "HSE06-D3(BJ)": 4.89}, "dipole_e_Å": -0.04}, {"state": "the products on the surface", "energy_eV": -0.49, "lengths_Å": {"Si101–Cl125": 2.09, "Hf124–O92": 1.96, "Si101–O92": 3.35, "Hf124–Cl125": 3.43}, "height_of_its_Hf_above_the_undisturbed_layer's_highest_heavy_atom_Å": -0.7, "bonded_neighbours_Å": {"O92": "Si71 1.62, Hf124 1.96", "Si101": "N107 1.69, N116 1.82, C102 1.84, Cl125 2.09", "Hf124": "O92 1.96, Cl128 2.33, Cl126 2.37, Cl127 2.41, N116 2.41", "Cl125": "Si101 2.09"}, "bader_charges_e": {"O92": -1.5, "Si101": 3.06, "Hf124": 2.53, "Cl125": -0.78}, "gap_eV": {"r²SCAN+rVV10": 3.72, "HSE06-D3(BJ)": 4.77}, "dipole_e_Å": -0.12}, {"state": "the surface without what leaves", "energy_eV": 0.58, "lengths_Å": {"Hf124–O92": 1.9}, "height_of_its_Hf_above_the_undisturbed_layer's_highest_heavy_atom_Å": -1.5, "bonded_neighbours_Å": {"O92": "Si71 1.62, Hf124 1.90", "Hf124": "O92 1.90, Cl128 2.31, Cl127 2.31, Cl126 2.33"}, "bader_charges_e": {"O92": -1.46, "Hf124": 2.48}, "gap_eV": {"r²SCAN+rVV10": 5.72, "HSE06-D3(BJ)": 6.96}, "dipole_e_Å": -0.34}]}], "rates": {"celsius": [150, 250, 350], "gas_pressure_Pa": 10, "log10_collisions_with_a_site_per_second": [4.2, 4.1, 4.1], "the_whole_molecule": {"vibrations": "estimated", "entropy_of_adsorption_J_per_mol_K_at_250_C_and_1_bar": -194, "desorption": {"log10_prefactor_per_second_at_250_C": 18.0, "arrhenius_activation_energy_eV_at_250_C": {"r²SCAN+rVV10": 1.48, "rev-vdW-DF2": 1.19, "optB88-vdW": 1.47, "HSE06-D3(BJ)": 1.54, "ωB97M-V": 1.59}, "log10_rate_constant_per_second": {"r²SCAN+rVV10": [0.4, 3.8, 6.0], "rev-vdW-DF2": [3.9, 6.6, 8.4], "optB88-vdW": [0.6, 3.9, 6.2], "HSE06-D3(BJ)": [-0.3, 3.2, 5.6], "ωB97M-V": [-0.9, 2.7, 5.2], "spread": [4.8, 3.9, 3.2]}}, "log10_share_of_sites_taken_if_it_did_not_react": {"r²SCAN+rVV10": [0.0, -0.2, -2.0], "rev-vdW-DF2": [-0.2, -2.5, -4.3], "optB88-vdW": [0.0, -0.2, -2.1], "HSE06-D3(BJ)": [0.0, 0.0, -1.5], "ωB97M-V": [0.0, 0.0, -1.2], "spread": [0.2, 2.5, 3.1]}}, "reactions": [{"equation": "O–H* + HfCl₄ → O–HfCl₃* + HCl", "vibrations": "calculated and from the clean face and estimated", "over_its_transition_state_from_the_bound_molecule": {"log10_prefactor_per_second_at_250_C": 13.1, "arrhenius_activation_energy_eV_at_250_C": {"r²SCAN+rVV10": 0.59, "rev-vdW-DF2": 0.58, "optB88-vdW": 0.6, "HSE06-D3(BJ)": 0.64, "ωB97M-V": 0.73}, "log10_rate_constant_per_second": {"r²SCAN+rVV10": [6.0, 7.4, 8.3], "rev-vdW-DF2": [6.2, 7.5, 8.4], "optB88-vdW": [6.0, 7.4, 8.3], "HSE06-D3(BJ)": [5.6, 7.0, 8.0], "ωB97M-V": [4.5, 6.1, 7.2], "spread": [1.7, 1.4, 1.2]}}, "log10_reverse_rate_constant_per_second": {"r²SCAN+rVV10": [9.3, 9.9, 10.3], "rev-vdW-DF2": [9.0, 9.7, 10.1], "optB88-vdW": [8.6, 9.3, 9.8], "HSE06-D3(BJ)": [9.0, 9.7, 10.1], "ωB97M-V": [7.9, 8.8, 9.4], "spread": [1.4, 1.1, 0.9]}, "desorption_of_its_by_product": {"log10_prefactor_per_second_at_250_C": 15.6, "arrhenius_activation_energy_eV_at_250_C": {"r²SCAN+rVV10": 0.44, "rev-vdW-DF2": 0.34, "optB88-vdW": 0.43, "HSE06-D3(BJ)": 0.37, "ωB97M-V": 0.42}, "log10_rate_constant_per_second": {"r²SCAN+rVV10": [10.4, 11.4, 12.1], "rev-vdW-DF2": [11.6, 12.4, 12.9], "optB88-vdW": [10.4, 11.4, 12.1], "HSE06-D3(BJ)": [11.2, 12.1, 12.6], "ωB97M-V": [10.6, 11.5, 12.2], "spread": [1.2, 1.0, 0.8]}}, "log10_chance_that_a_colliding_molecule_reacts_before_it_leaves": {"r²SCAN+rVV10": [0.0, 0.0, 0.0], "rev-vdW-DF2": [0.0, 0.0, -0.3], "optB88-vdW": [0.0, 0.0, 0.0], "HSE06-D3(BJ)": [0.0, 0.0, 0.0], "ωB97M-V": [0.0, 0.0, 0.0], "spread": [0.0, 0.0, 0.3]}, "log10_rate_per_site_per_second_if_it_were_the_only_reaction": {"r²SCAN+rVV10": [4.1, 4.1, 4.1], "rev-vdW-DF2": [4.2, 4.1, 3.8], "optB88-vdW": [4.1, 4.1, 4.1], "HSE06-D3(BJ)": [4.1, 4.1, 4.1], "ωB97M-V": [4.0, 4.1, 4.1], "spread": [0.2, 0.0, 0.3]}}, {"equation": "O–[C₅H₁₅N₂Si]* + HfCl₄ → O–HfCl₃* + [C₅H₁₅N₂Si]Cl, where the inhibitor's group is in square brackets", "vibrations": "estimated", "over_its_transition_state_from_the_bound_molecule": {"log10_prefactor_per_second_at_250_C": 13.1, "log10_rate_constant_per_second": {"r²SCAN+rVV10": [-9.7, -5.3, -2.3], "rev-vdW-DF2": [-8.1, -4.1, -1.3], "optB88-vdW": [-9.2, -5.0, -2.1], "HSE06-D3(BJ)": [-10.2, -5.8, -2.7], "ωB97M-V": [-9.0, -4.7, -1.9], "spread": [2.1, 1.7, 1.4]}}, "log10_rate_per_site_per_second_if_it_were_the_only_reaction": {"r²SCAN+rVV10": [-9.7, -5.5, -4.3], "rev-vdW-DF2": [-8.3, -6.5, -5.6], "optB88-vdW": [-9.2, -5.2, -4.2], "HSE06-D3(BJ)": [-10.2, -5.8, -4.2], "ωB97M-V": [-9.0, -4.8, -3.0], "spread": [1.9, 1.7, 2.6]}}]}}, "run_times": ["annealing of the layer with the learned potential PET-MAD and D3(BJ), 2 runs (123 to 145 atoms): 375 to 415 s each on 16 vCPUs (AMD EPYC).", "search for the precursor's poses on the layer with the learned potential PET-MAD and D3(BJ), 2 runs (128 to 150 atoms): 896 to 912 s each on 16 vCPUs (AMD EPYC).", "search for the precursor's reaction in the layer with the learned potential PET-MAD and D3(BJ), 4 runs (128 to 150 atoms): 1,331 to 3,161 s each on 16 vCPUs (AMD EPYC, Intel Xeon).", "r²SCAN+rVV10 relaxation of a molecule in the DFT code, with the learned potential PET-MAD choosing the steps, 4 runs (2 to 24 atoms): 15 to 241 s each on 8 vCPUs (AMD EPYC, Intel Xeon).", "r²SCAN+rVV10 single point of a molecule in the DFT code, with a search for lower electronic states, 4 runs (2 to 24 atoms): 16 to 52 s each on 8 vCPUs (AMD EPYC).", "r²SCAN+rVV10 relaxation, with the learned potential PET-MAD choosing the steps, 21 runs (104 to 150 atoms): 24 to 255 s each on 16 vCPUs (AMD EPYC, Intel Xeon).", "anneals by molecular dynamics, and relaxations with a learned potential, and not DFT, 6 runs (128 to 150 atoms): 112 to 147 s each on one shared H100.", "r²SCAN+rVV10 single point, with a search for lower electronic states, 17 runs (104 to 150 atoms): 39 to 284 s each on 16 vCPUs (AMD EPYC, Intel Xeon).", "r²SCAN+rVV10 search for a saddle in the DFT code, with the learned potential PET-MAD choosing the steps, 5 runs (128 to 150 atoms): 127 to 503 s each on 16 vCPUs (AMD EPYC, Intel Xeon).", "rev-vdW-DF2 single point, with a search for lower electronic states, 3 runs (123 to 145 atoms): 44 to 112 s each on 16 vCPUs (AMD EPYC, Intel Xeon).", "optB88-vdW single point, with a search for lower electronic states, 3 runs (123 to 145 atoms): 43 to 128 s each on 16 vCPUs (AMD EPYC, Intel Xeon).", "HSE06-D3(BJ) single point, with a search for lower electronic states, 3 runs (123 to 145 atoms): 152 to 287 s each on 16 vCPUs (AMD EPYC).", "ωB97M-V single point, with a search for lower electronic states, 3 runs (123 to 145 atoms): 1,320 to 1,954 s each on 16 vCPUs (Intel Xeon).", "rev-vdW-DF2 single point of a molecule in the DFT code, with a search for lower electronic states, 4 runs (2 to 24 atoms): 15 to 140 s each on 8 vCPUs (AMD EPYC, Intel Xeon).", "optB88-vdW single point of a molecule in the DFT code, with a search for lower electronic states, 4 runs (2 to 24 atoms): 11 to 141 s each on 8 vCPUs (AMD EPYC, Intel Xeon).", "HSE06-D3(BJ) single point of a molecule in the DFT code, with a search for lower electronic states, 2 runs (2 to 5 atoms): 14 to 31 s each on 8 vCPUs (AMD EPYC).", "ωB97M-V single point of a molecule in the DFT code, with a search for lower electronic states, 2 runs (2 to 5 atoms): 35 to 54 s each on 8 vCPUs (AMD EPYC).", "HSE06-D3(BJ) single point of a molecule in the DFT code, with a search for lower electronic states, 2 runs (24 atoms): 36 to 102 s each on 16 vCPUs (AMD EPYC, Intel Xeon).", "ωB97M-V single point of a molecule in the DFT code, with a search for lower electronic states, 2 runs (24 atoms): 168 to 196 s each on 16 vCPUs (Intel Xeon).", "rev-vdW-DF2 single points on 7 structures in the DFT code, with a search for lower electronic states, 2 runs (128 to 150 atoms): 469 to 690 s each on 16 vCPUs (AMD EPYC).", "optB88-vdW single points on 7 structures in the DFT code, with a search for lower electronic states, 2 runs (128 to 150 atoms): 312 to 1,046 s each on 16 vCPUs (AMD EPYC, Intel Xeon).", "HSE06-D3(BJ) single points on 7 structures in the DFT code, with a search for lower electronic states, 2 runs (128 to 150 atoms): 1,465 to 3,502 s each on 16 vCPUs (AMD EPYC, Intel Xeon).", "ωB97M-V single points on 7 structures in the DFT code, with a search for lower electronic states, 2 runs (128 to 150 atoms): 9,242 to 13,977 s each on 16 vCPUs (Intel Xeon).", "r²SCAN+rVV10 force constants by finite differences in the DFT code, 4 runs (123 to 150 atoms): 245 to 2,661 s each on 16 vCPUs (AMD EPYC, Intel Xeon).", "r²SCAN+rVV10 force constants by finite differences in the DFT code (5 atoms): 127 s on 8 vCPUs (AMD EPYC)."]}